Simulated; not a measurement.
{"material": "Mo₃Si on BAs(001)", "family": "semiconductors under one contact", "design": {"semiconductor": "BAs", "face": "(001)", "contact": "Mo3Si"}, "name": "Mo₃Si on BAs(001)", "semiconductor": "BAs", "semiconductor_face": "(001)", "contact": "Mo3Si", "contact_structure": "A15", "contact_space_group": "Pm-3n", "spin": "none, so any magnetic order is left out", "terminating_element": null, "segregated_element": null, "method": "Periodic cells of alternating semiconductor and contact, each with two interfaces and its own orientation of the contact, which takes the strain. The learned potential PET-MAD chose each cell's endings and arrangement. Our DFT code then relaxed all but the semiconductor's middle in r²SCAN (PAW, 480 eV). A barrier joins r²SCAN's Fermi level to the bulk's HSE06 band edges through the electrostatic potential in that middle, with spin–orbit coupling in the valence edge. It and the interface energy are means of the cell's two interfaces. The interface energy is against the bulk semiconductor and the strained contact, whose strain energy is the learned potential's, at the chemical potentials given, which are in the middle of any range that is left free, and against the pure element for any added atoms. That with no reservoir has each cell at the potentials that favour it least, of those that the two crystals allow. A relaxation has settled once its forces are under 0.12 eV/Å and the next step promises under 0.03 eV, or once they are under 0.35 eV/Å and two steps have gained under 0.03 eV.", "check_against_measurements": {"summary": "The calculated electron barriers were compared with 84 published values, for cleanly laid metals and a few silicides on 16 semiconductors, and their difference between two semiconductors under one contact was 0.42 eV off (root mean square), or 0.38 eV without two partly finished cases. Diamond, SiC, GaN and ZnO were then set aside, as their barriers had been 0.6 to 1.2 eV off in separate checks of changing the contact, and on the other eleven it was 0.30 eV off, against 0.58 eV for predicting none, with barriers that were 0.16 eV too low on average, and nearly 0.4 eV on ZnS, ZnTe and CdTe. The difference between two contacts on one III–V crystal was worse than predicting none, and so was that between two nitrides or other such compounds on Si or Ge. On Ge, counting a later comparison, six of the seven contacts that were calculated under 0.35 eV measure 0.49 to 0.60. The ordered alloys, InAs, GaSb, AlSb, AlP, BP, BAs, BeTe, CdSe, the polar faces of CdS, compound contacts on any of these but Si and Ge, hole barriers, interface energies and the effect of changing the face are unchecked.", "properties": {"electron barrier": {"bar": "missed, with an error in a change of 0.42 eV, against a bar of 0.40 and 1.50 for predicting no change, once two partly finished cases are counted", "least_change_taken_as_resolved": "0.45 eV"}}, "failed": {"a barrier's change between two contacts on one III–V crystal": "an error in a change of 0.22 eV, against a bar of 0.40 and 0.17 for predicting no change", "a barrier's change between two nitrides or other such compounds on Si or Ge": "an error in a change of 0.36 eV, against a bar of 0.40 and 0.26 for predicting no change"}}, "notes": ["with one cell, the barrier is that of the arrangement found, and another search could give a different one", "arsenic's chemical potential is against its layers as r²SCAN relaxed them, which lie much further apart than in grey arsenic", "every interface is clean and at 0 K; the search lets the outer 3 to 4 Å of each crystal mix, which for a reactive metal can take up most or all of the contact, as that may be only 11 Å thick", "the search is short and can miss the lowest arrangement, and the barriers have no image lowering or band bending", "the k-mesh is shifted to leave out the zone's centre, so states at a band's very edge aren't sampled; a negative barrier means that the Fermi level lies in the band, and its size is rough", "VASP supplied the band edges' small steps from the k-mesh to the true extrema, and the spin–orbit shift"], "caution": "Some of these results are doubtful; see the notes after them.", "electron_barrier_eV": 1.07, "hole_barrier_eV": 0.69, "hse06_band_gap_eV": 1.76, "interface_energy_J_per_m2": 1.95, "interface_energy_with_no_reservoir_J_per_m2": 2.1, "values_are": "means over the cells", "cells_without_a_result": 0, "barrier_standard_error_eV": 0.14, "barrier_standard_error_is": "from the 0.14 eV by which such a contact's cells usually scatter", "chemical_potentials_against_the_elements_eV": {"B": -0.1, "As": -0.1, "Mo": -0.22, "Si": -0.66}, "cells": [{"contact_face": "(100)", "contact_strains_percent": [-2.0, -2.0], "area_angstrom2": 45.8, "formula": "As40B36Mo40Si14", "electron_barrier_eV": 1.07, "hole_barrier_eV": 0.69, "interface_energy_J_per_m2": 1.95, "k_mesh": [4, 4, 1], "largest_force_eV_per_angstrom": 0.11, "relaxation_settled": true, "thickest_mixed_layer_angstrom": 0.0, "contact_atoms": 54, "contact_atoms_over_3.6_angstrom_from_the_semiconductors": 38, "structure_from_the_learned_potential": {"lattice_angstrom": [[6.769, 0.0, 0.0], [0.0, 6.769, 0.0], [3.323, 3.294, 40.443]], "species": ["Mo", "Mo", "Mo", "Mo", "Si", "Si", "Mo", "Mo", "Si", "Si", "Mo", "Mo", "Mo", "Mo", "As", "As", "As", "As", "B", "B", "B", "B", "As", "As", "As", "As", "B", "B", "B", "B", "As", "As", "As", "As", "B", "B", "B", "B", "As", "As", "As", "As", "B", "B", "B", "B", "As", "As", "As", "As", "B", "B", "B", "B", "As", "As", "As", "As", "B", "B", "B", "B", "As", "As", "As", "As", "B", "B", "B", "B", "As", "As", "As", "As", "B", "B", "B", "B", "As", "As", "As", "As", "B", "B", "B", "B", "As", "As", "As", "As", "Mo", "Mo", "Mo", "Mo", "Si", "Si", "Mo", "Mo", "Si", "Si", "Mo", "Mo", "Mo", "Mo", "Mo", "Mo", "Mo", "Mo", "Si", "Si", "Mo", "Mo", "Mo", "Mo", "Si", "Si", "Mo", "Mo", "Mo", "Mo", "Mo", "Mo", "Mo", "Mo", "Si", "Si", "Mo", "Mo", "Mo", "Mo"], "cartesian_positions_angstrom": [[3.359, 1.79, -15.914], [6.744, 5.175, -15.914], [5.049, 3.477, -15.915], [1.664, 0.092, -15.915], [2.494, 4.315, -15.892], [5.879, 0.931, -15.892], [4.181, 5.99, -14.529], [0.797, 2.606, -14.529], [5.884, 4.32, -13.545], [2.499, 0.935, -13.545], [3.328, 3.437, -13.534], [6.712, 0.052, -13.534], [5.022, 1.749, -13.456], [1.637, 5.133, -13.456], [5.087, 0.12, -11.405], [1.703, 3.504, -11.405], [5.051, 3.22, -11.329], [1.666, 6.605, -11.329], [3.393, 6.759, -10.197], [0.009, 3.375, -10.197], [6.745, 0.019, -10.146], [3.361, 3.404, -10.146], [3.367, 1.692, -8.975], [6.751, 5.076, -8.974], [0.021, 1.699, -8.961], [3.406, 5.084, -8.96], [1.692, 5.083, -7.787], [5.077, 1.698, -7.787], [1.697, 1.69, -7.762], [5.081, 5.075, -7.759], [5.081, 0.006, -6.581], [1.696, 3.39, -6.582], [1.691, 0.0, -6.577], [5.076, 3.383, -6.577], [3.385, 3.386, -5.381], [3.386, 6.768, -5.383], [0.002, 3.384, -5.384], [0.001, 6.77, -5.38], [3.386, 5.077, -4.186], [3.384, 1.692, -4.188], [-0.0, 5.076, -4.187], [0.002, 1.694, -4.187], [5.077, 1.692, -2.992], [5.077, 5.077, -2.992], [1.692, 1.692, -2.992], [1.692, 5.077, -2.992], [5.077, 3.384, -1.795], [5.077, 6.769, -1.795], [1.692, 3.384, -1.795], [1.692, 6.769, -1.795], [0.0, 6.769, -0.598], [0.0, 3.384, -0.598], [3.384, 6.769, -0.598], [3.384, 3.384, -0.598], [0.0, 1.692, 0.598], [0.0, 5.077, 0.598], [3.384, 1.692, 0.598], [3.384, 5.077, 0.598], [1.692, 5.077, 1.795], [1.692, 1.692, 1.795], [5.077, 5.077, 1.795], [5.077, 1.692, 1.795], [1.692, 6.769, 2.992], [1.692, 3.384, 2.992], [5.077, 6.769, 2.992], [5.077, 3.384, 2.992], [3.384, 3.384, 4.186], [3.384, 6.767, 4.189], [-0.0, 3.383, 4.189], [-0.001, 6.768, 4.186], [3.38, 5.074, 5.385], [3.388, 1.694, 5.381], [0.004, 5.078, 5.381], [-0.004, 1.689, 5.385], [1.695, 1.688, 6.563], [5.08, 5.072, 6.563], [1.688, 5.076, 6.593], [5.072, 1.691, 6.594], [1.685, 3.361, 7.766], [5.069, 6.746, 7.766], [1.695, 0.019, 7.777], [5.08, 3.404, 7.778], [6.752, 0.02, 8.948], [3.368, 3.405, 8.948], [0.007, 3.372, 9.007], [3.392, 6.757, 9.006], [3.56, 1.719, 10.131], [0.175, 5.103, 10.131], [3.257, 5.056, 10.208], [6.642, 1.672, 10.208], [5.016, 1.714, 12.274], [1.632, 5.098, 12.274], [6.705, 0.02, 12.339], [3.321, 3.404, 12.339], [5.826, 4.23, 12.368], [2.442, 0.846, 12.368], [0.776, 2.553, 13.336], [4.16, 5.938, 13.336], [5.835, 0.854, 14.702], [2.451, 4.239, 14.702], [3.287, 1.683, 14.723], [6.671, 5.067, 14.723], [1.588, 6.756, 14.722], [4.973, 3.371, 14.722], [4.145, 5.921, 15.87], [0.76, 2.537, 15.87], [3.293, 3.382, 17.164], [6.678, -0.003, 17.164], [5.833, 4.227, 17.172], [2.449, 0.843, 17.172], [4.986, 1.688, 17.168], [1.602, 5.073, 17.168], [4.14, 5.918, 18.392], [0.755, 2.534, 18.392], [2.447, 4.227, 19.626], [5.832, 0.842, 19.626], [6.677, 5.072, 19.625], [3.293, 1.688, 19.625], [4.984, 3.377, 19.628], [1.599, -0.007, 19.628], [4.139, 5.916, 20.858], [0.754, 2.532, 20.858], [3.29, 3.38, 22.09], [6.674, -0.004, 22.09], [5.832, 4.227, 22.081], [2.447, 0.842, 22.081], [4.984, 1.687, 22.086], [1.599, 5.072, 22.086], [4.135, 5.914, 23.38], [0.75, 2.529, 23.38]]}, "structure_relaxed_in_r2scan": {"lattice_angstrom": [[6.769, 0.0, 0.0], [0.0, 6.769, 0.0], [3.398, 3.334, 40.443]], "species": ["Mo", "Mo", "Mo", "Mo", "Si", "Si", "Mo", "Mo", "Si", "Si", "Mo", "Mo", "Mo", "Mo", "As", "As", "As", "As", "B", "B", "B", "B", "As", "As", "As", "As", "B", "B", "B", "B", "As", "As", "As", "As", "B", "B", "B", "B", "As", "As", "As", "As", "B", "B", "B", "B", "As", "As", "As", "As", "B", "B", "B", "B", "As", "As", "As", "As", "B", "B", "B", "B", "As", "As", "As", "As", "B", "B", "B", "B", "As", "As", "As", "As", "B", "B", "B", "B", "As", "As", "As", "As", "B", "B", "B", "B", "As", "As", "As", "As", "Mo", "Mo", "Mo", "Mo", "Si", "Si", "Mo", "Mo", "Si", "Si", "Mo", "Mo", "Mo", "Mo", "Mo", "Mo", "Mo", "Mo", "Si", "Si", "Mo", "Mo", "Mo", "Mo", "Si", "Si", "Mo", "Mo", "Mo", "Mo", "Mo", "Mo", "Mo", "Mo", "Si", "Si", "Mo", "Mo", "Mo", "Mo"], "cartesian_positions_angstrom": [[3.298, 1.78, -15.933], [6.683, 5.165, -15.933], [5.002, 3.471, -15.926], [1.617, 0.087, -15.926], [2.441, 4.299, -15.904], [5.826, 0.915, -15.904], [4.131, 6.002, -14.508], [0.746, 2.618, -14.508], [5.832, 4.314, -13.544], [2.448, 0.93, -13.544], [3.267, 3.43, -13.526], [6.652, 0.045, -13.526], [4.958, 1.738, -13.517], [1.574, 5.122, -13.517], [5.125, 0.13, -11.405], [1.741, 3.515, -11.405], [5.056, 3.227, -11.378], [1.672, 6.612, -11.378], [3.413, 6.758, -10.238], [0.028, 3.373, -10.238], [6.764, 0.02, -10.153], [3.38, 3.404, -10.153], [3.377, 1.689, -8.996], [6.762, 5.073, -8.997], [0.037, 1.703, -8.98], [3.421, 5.087, -8.98], [1.701, 5.08, -7.804], [5.086, 1.696, -7.803], [1.708, 1.693, -7.769], [5.093, 5.078, -7.77], [5.09, 0.006, -6.59], [1.705, 3.392, -6.59], [1.697, -0.004, -6.588], [5.082, 3.382, -6.588], [3.391, 3.387, -5.387], [3.392, 6.77, -5.392], [0.007, 3.384, -5.392], [0.007, 6.772, -5.387], [3.388, 5.078, -4.191], [3.385, 1.693, -4.192], [0.0, 5.078, -4.192], [0.004, 1.693, -4.191], [5.077, 1.692, -2.992], [5.077, 5.077, -2.992], [1.692, 1.692, -2.992], [1.692, 5.077, -2.992], [5.077, 3.384, -1.795], [5.077, 6.769, -1.795], [1.692, 3.384, -1.795], [1.692, 6.769, -1.795], [0.0, 6.769, -0.598], [0.0, 3.384, -0.598], [3.384, 6.769, -0.598], [3.384, 3.384, -0.598], [0.0, 1.692, 0.598], [0.0, 5.077, 0.598], [3.384, 1.692, 0.598], [3.384, 5.077, 0.598], [1.692, 5.077, 1.795], [1.692, 1.692, 1.795], [5.077, 5.077, 1.795], [5.077, 1.692, 1.795], [1.692, 6.769, 2.992], [1.692, 3.384, 2.992], [5.077, 6.769, 2.992], [5.077, 3.384, 2.992], [3.383, 3.375, 4.188], [3.385, 6.76, 4.193], [0.001, 3.375, 4.193], [-0.001, 6.76, 4.188], [3.378, 5.06, 5.39], [3.388, 1.684, 5.389], [0.003, 5.068, 5.389], [-0.006, 1.676, 5.39], [1.692, 1.67, 6.57], [5.076, 5.054, 6.57], [1.689, 5.059, 6.604], [5.074, 1.675, 6.604], [1.681, 3.338, 7.782], [5.066, 6.723, 7.783], [1.696, -0.001, 7.796], [5.081, 3.383, 7.796], [6.751, -0.009, 8.953], [3.367, 3.376, 8.953], [0.008, 3.342, 9.041], [3.392, 6.727, 9.041], [3.545, 1.698, 10.176], [0.161, 5.082, 10.176], [3.252, 5.01, 10.21], [6.637, 1.625, 10.21], [5.026, 1.764, 12.318], [1.642, 5.149, 12.318], [6.711, 0.064, 12.328], [3.326, 3.449, 12.328], [5.833, 4.272, 12.353], [2.449, 0.888, 12.353], [0.76, 2.586, 13.31], [4.145, 5.971, 13.31], [5.846, 0.887, 14.707], [2.462, 4.271, 14.707], [3.291, 1.712, 14.732], [6.675, 5.096, 14.732], [1.596, 6.8, 14.736], [4.981, 3.415, 14.736], [4.146, 5.964, 15.837], [0.761, 2.58, 15.837], [3.283, 3.432, 17.168], [6.667, 0.047, 17.168], [5.83, 4.263, 17.16], [2.446, 0.878, 17.16], [4.996, 1.718, 17.166], [1.611, 5.103, 17.166], [4.142, 5.956, 18.384], [0.758, 2.571, 18.384], [2.448, 4.264, 19.623], [5.833, 0.879, 19.623], [6.668, 5.096, 19.616], [3.284, 1.712, 19.616], [5.001, 3.429, 19.631], [1.616, 0.045, 19.631], [4.144, 5.953, 20.862], [0.759, 2.569, 20.862], [3.286, 3.427, 22.079], [6.671, 0.043, 22.079], [5.839, 4.264, 22.087], [2.454, 0.88, 22.087], [5.0, 1.715, 22.08], [1.615, 5.1, 22.08], [4.143, 5.948, 23.408], [0.758, 2.564, 23.408]]}}], "notes_on_the_results": {"notes": ["in cell 1 the two interfaces together are rich in the semiconductor's anions, as the search could choose among a face's endings and add atoms; a real contact with fewer to draw on could have another barrier", "the search could add or remove atoms at the chemical potentials given, as if from a reservoir, and the interface energy includes what that gained; had the two crystals been their only source, with pure elements left over, the same cells would give 2.10 J/m², or less if those elements reacted in turn"]}, "run_times": ["structure search with the learned potential PET-MAD (130 atoms): 977 s on 16 vCPUs (AMD EPYC).", "r²SCAN relaxation in our DFT code (130 atoms): 95 s on 16 vCPUs (AMD EPYC).", "r²SCAN single point in our DFT code (130 atoms): 359 s on 16 vCPUs (AMD EPYC)."]}